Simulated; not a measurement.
{"formula": "EuO", "space_group": "Fm-3m", "property": "Mössbauer parameters", "of": {"nucleus": "151Eu"}, "method": {"name": "r²SCAN", "program": "dft", "known_error": "In our tests its isomer shifts missed 26 measured ones by 1.3 mm/s on average, of a range of 14."}, "notes": ["The parameters are for atoms at rest. Velocities are for the γ ray of 21.54 keV.", "The isomer shift is against EuF₃, from the density at the nucleus by a straight line that is fitted to the measured shifts of 26 sites. It spreads the shifts of Eu(II) about half as widely again as they are measured. For Eu(III) it has held only in oxides and a fluoride. Beside Cl and Br, r²SCAN left that ion partly divalent, and its shift 4 mm/s too low.", "In a metal, Eu that is really trivalent or of intermediate valence can come out too nearly divalent, with a shift that is several mm/s too low.", "The remaining notes are on the crystal's structure and ground state.", "r²SCAN can make the volume of a compound of divalent Eu 5% too small.", "Going by its formulas, the lowest mixture of competing phases holds more trivalent Eu than the crystal does. r²SCAN binds that ion too weakly, and so puts the crystal too low against that mixture, by up to about 90 meV per atom.", "r²SCAN can choose the wrong magnetic order in a metal."], "caution": "The crystal's structure or ground state is in some doubt; see the notes after the results.", "structure": {"cell": {"a": 5.047}, "sites": [["Eu", "4a", 0, 0, 0], ["O", "4b", 0.5, 0.5, 0.5]], "relaxed_in": "r²SCAN", "starting_structure": "a measured one from the Crystallography Open Database"}, "values": {"sites": {"Eu": {"isomer_shift_mm_per_s": -9.5, "quadrupole_coupling_mm_per_s": 0}}}, "ground_state": {"method": "r²SCAN", "program": "dft", "energy_above_hull_meV_per_atom": 0, "magnetic_order": "ferromagnetic"}, "notes_on_the_results": {"notes": ["No hyperfine field is given, since in our tests at Eu and Gd its contact part was 3 to 8 times the whole measured field.", "The remaining notes are on the crystal's structure and ground state.", "Its volume ends 6% smaller than in the measured structure from which it began, which is beyond the usual error.", "r²SCAN puts europium's filled 4f states too high, which often closes a gap, and then makes its magnetic order unreliable. In that functional the crystal's electrons nearly fill whole bands, so the real one may well be a semiconductor."]}, "run_times": {"this_property": ["r²SCAN single point with electric field gradients, 2 runs (2 atoms, spin-polarised): 17 s (23×23×23 k-mesh) and 43 s (31×31×31 k-mesh) on 4 vCPUs (AMD EPYC)."]}}